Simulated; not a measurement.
{"formula": "BaPd2Ge", "space_group": "R-3m", "property": "relaxed structure and formation energy", "method": {"name": "r²SCAN", "program": "dft", "known_error": "On alloys and other crystals with few anions or none in our tests, it missed measured formation enthalpies by 0.05 eV per atom and volumes by 1.5% on average. Its competing phases and elements may have used any of our builds. Put on one zero, their energies agreed within 0.13 meV per atom in nine of ten, but about one magnetic run in fifty ended in another state."}, "notes": ["A learned potential took the relaxation's first steps, and DFT finished it. No distortion of lower symmetry was looked for, except any that an order of spins or orbitals brings, so the crystal may be unstable against one.", "The hull is built from a list of measured and predicted phases of these elements, in the same method. Most of those were relaxed by a learned potential and then loosely by DFT, which in a few left the potential's cell as it was.", "In our tests the cohesive energies of 22 transition metals missed by 0.4 eV per atom on average, and a compound carries its elements' errors in proportion.", "The states at the Fermi level are averaged over about 0.1 eV.", "The formation energy is relative to bcc Ba, fcc Pd (ferromagnetic in r²SCAN, unlike the real metal; the moments lower that metal by about 10 meV per Pd atom) and diamond Ge."], "values": {"formation_energy_eV_per_atom": -0.679, "energy_above_hull_meV_per_atom": 55, "cohesive_energy_eV_per_atom": 4.21, "band_gap_eV": 0.0, "states_at_fermi_level_per_eV_per_atom": 0.57, "unenhanced_sommerfeld_coefficient_mJ_per_K2_per_mol_of_atoms": 1.34, "density_g_per_cm3": 7.47, "volume_Å3_per_atom": 23.48, "magnetic_order": "none", "dimensions_of_bonding": 3, "is_polar": false, "nearest_neighbours_Å": {"Pd–Ge": 2.59, "Ba–Pd": 3.3}, "neighbours": {"Ba": "8 Pd (2 at 3.30 and 6 at 3.43 Å) and 6 Ge at 3.78 Å", "Pd": "3 Ge at 2.59 Å, 3 Pd at 2.73 Å and 4 Ba (1 at 3.30 and 3 at 3.43 Å)", "Ge": "6 Pd at 2.59 Å and 6 Ba at 3.78 Å [icosahedron]"}, "lowest_mixture_of_other_formulas": [{"formula": "BaPd3Ge", "space_group": "I4_1md", "share_of_atoms": 0.625, "formation_energy_eV_per_atom": -0.681, "structure_is_by_analogy": true}, {"formula": "BaPdGe", "space_group": "P2_13", "share_of_atoms": 0.375, "formation_energy_eV_per_atom": -0.822, "structure_is_by_analogy": true}], "energy_above_that_mixture_meV_per_atom": 55}, "structure": {"cell": {"a": 4.401, "c": 16.798}, "sites": [["Ba", "3a", 0, 0, 0], ["Pd", "6c", 0, 0, 0.1962], ["Ge", "3b", 0, 0, 0.5]], "relaxed_in": "r²SCAN", "before_relaxation": {"source": "a calculated one from the Alexandria database", "space_group": "R-3m", "cell": {"a": 4.426, "c": 17.047}, "sites": [["Ba", "3a", 0, 0, 0], ["Pd", "6c", 0, 0, 0.1973], ["Ge", "3b", 0, 0, 0.5]]}}, "notes_on_the_results": {"notes": ["Another structure of this formula, one from Alexandria in space group Pmmn, lies 31 meV per atom below the crystal. That structure has a formation energy of −0.710 eV per atom and 23.6 Å³ per atom, and is listed with 8 atoms in its primitive cell. On its own mesh of k-points, that structure's gap is zero in r²SCAN.", "No lower state came from starting with parallel or opposed spins."]}, "run_times": {"relaxation_and_ground_state": ["The learned potential PET-MAD, first guess at the structure, which DFT may not use (4 atoms): 13 s on 4 vCPUs (AMD EPYC).", "r²SCAN single point, 9 runs: from 8 s (4 atoms, 320 k-points, light settings) to 23 s (8 atoms, 256 k-points, spin-polarised, light settings) on 4 vCPUs (Intel Xeon), summing to 2.3 min.", "r²SCAN single point, 2 runs (8 atoms, 256 k-points, spin-polarised, light settings): 14 to 16 s each on 16 vCPUs (Intel Xeon).", "r²SCAN relaxation (4 atoms, 500 k-points, 5 steps): 20 s on 4 vCPUs (Intel Xeon).", "r²SCAN relaxation (4 atoms, 2,560 k-points, 5 steps): 22 s on 16 vCPUs (Intel Xeon).", "r²SCAN single point with band energies (4 atoms, 675 k-points, bands at 264 k-points): 35 s on 4 vCPUs (Intel Xeon).", "Together these used 28 vCPU-minutes."]}}